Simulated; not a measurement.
{"formula": "C10H20N4O4S", "space_group": "P-1", "property": "orbital make-up of the electronic states", "method": {"name": "r²SCAN+rVV10, with Löwdin's projections of the states", "program": "our DFT code", "known_error": "In our tests on 61 crystals, our DFT code and VASP agreed within 0.05 eV on a centre and 1 point on a share nine times in ten, but another choice of orbitals often changes a share by 10 to 60% of itself, and typically moves a centre by 0.1 eV, or by 0.3 for an early metal's d and 0.7 for a metal's p."}, "notes": ["Our DFT code projects the states on free atoms' orbitals, made orthogonal by Löwdin's method, and our own script averages over energy, so counts and shares are approximate.", "A shell's centre is the mean energy of the middle 80% of its filled states, over all its element's atoms, and its marks are the means around their 10% and 90% points. Its count includes its share of the bonds, so a formally empty shell has one too.", "What a shell has below the lowest energy that is counted, as in the 2s bands of N, O and F, is left out, so its count can be short.", "Energies are from the valence-band top, and states are counted down to −12 eV. A shell may have gaps between its marks, so its centre is a mean and needn't be a level. Weight in a distant band can pull a mark far out, and the centre too.", "The shares of the highest filled and the lowest empty state are means over any states that are degenerate with them. Those within 0.3 eV can differ, since a flatter band nearby can outweigh that state.", "The rest of the states lies in shells that aren't named, such as most elements' outer s, or in no orbital, as between the atoms.", "The remaining notes are on the crystal's structure and ground state.", "The gap in r²SCAN+rVV10 is typically 20 to 30% too narrow, by our tests."], "values": {"filled_shells": {"C 2p": {"electrons_per_atom": 2.6, "centre_eV": -4.97, "lower_mark_eV": -8.8, "upper_mark_eV": -2.2}, "H 1s": {"electrons_per_atom": 0.6, "centre_eV": -5.8, "lower_mark_eV": -9.9, "upper_mark_eV": -2.3}, "O 2p": {"electrons_per_atom": 4.7, "centre_eV": -3.6, "lower_mark_eV": -8.1, "upper_mark_eV": -1.0}, "N 2p": {"electrons_per_atom": 3.8, "centre_eV": -5.61, "lower_mark_eV": -9.7, "upper_mark_eV": -1.2}, "S 3p": {"electrons_per_atom": 4.4, "centre_eV": -1.16, "lower_mark_eV": -4.7, "upper_mark_eV": -0.1}}, "shares_within_0.3_eV_of_the_valence_band_top_percent": {"S 3p": 78, "N 2p": 15, "C 2p": 2, "O 2p": 2, "H 1s": 1, "the rest": 2}, "shares_within_0.3_eV_of_the_conduction_band_bottom_percent": {"C 2p": 49, "N 2p": 28, "S 3p": 14, "H 1s": 1, "the rest": 7}, "shares_of_the_highest_filled_state_percent": {"S 3p": 73, "N 2p": 22, "C 2p": 4, "the rest": 1}, "shares_of_the_lowest_empty_state_percent": {"C 2p": 49, "N 2p": 28, "S 3p": 15, "H 1s": 1, "the rest": 6}}, "structure": {"cell": {"a": 3.865, "b": 11.713, "c": 15.387, "alpha": 70.17, "beta": 88.13, "gamma": 91.72}, "sites": [["C", "2i", 0.0109, 0.3079, 0.5562], ["C", "2i", 0.1812, 0.3167, 0.4642], ["C", "2i", 0.217, 0.9475, 0.8947], ["C", "2i", 0.276, 0.197, 0.4537], ["C", "2i", 0.2789, 0.9739, 0.7923], ["C", "2i", 0.3244, 0.3934, 0.917], ["C", "2i", 0.3936, 0.2168, 0.3541], ["C", "2i", 0.4181, 0.6815, 0.2031], ["C", "2i", 0.4131, 0.8674, 0.7683], ["C", "2i", 0.5053, 0.1038, 0.3347], ["H", "1a", 0, 0, 0], ["H", "1g", 0, 0.5, 0.5], ["H", "2i", 0.008, 0.3653, 0.41], ["H", "2i", 0.0519, 0.1327, 0.4744], ["H", "2i", 0.0394, 0.0053, 0.7577], ["H", "2i", 0.1583, 0.7703, 0.2769], ["H", "2i", 0.1436, 0.8369, 0.1562], ["H", "2i", 0.1835, 0.257, 0.3086], ["H", "2i", 0.2043, 0.4128, 0.0407], ["H", "2i", 0.2243, 0.7903, 0.7933], ["H", "2i", 0.3019, 0.0312, 0.3589], ["H", "2i", 0.2673, 0.9325, 0.626], ["H", "2i", 0.411, 0.378, 0.4535], ["H", "2i", 0.3525, 0.1639, 0.1941], ["H", "2i", 0.357, 0.4754, 0.734], ["H", "2i", 0.4471, 0.2858, 0.0461], ["H", "2i", 0.3864, 0.5846, 0.3388], ["H", "2i", 0.478, 0.1561, 0.5013], ["H", "2i", 0.3922, 0.7145, 0.6672], ["H", "2i", 0.4353, 0.7649, 0.0645], ["H", "2i", 0.4597, 0.0531, 0.7663], ["O", "2i", 0.039, 0.7901, 0.3807], ["O", "2i", 0.0639, 0.0302, 0.9179], ["O", "2i", 0.0825, 0.59, 0.4354], ["O", "2i", 0.31, 0.852, 0.9522], ["N", "2i", 0.2281, 0.769, 0.2118], ["N", "2i", 0.3292, 0.3625, 0.0082], ["N", "2i", 0.5048, 0.5918, 0.2768], ["N", "2i", 0.4773, 0.3095, 0.8847], ["S", "2i", 0.1439, 0.5212, 0.8508]], "relaxed_in": "r²SCAN+rVV10", "starting_structure": "a measured one from the Crystallography Open Database"}, "ground_state": {"method": "r²SCAN+rVV10", "program": "our DFT code", "energy_above_hull_meV_per_atom": 96, "magnetic_order": "none"}, "notes_on_the_results": {"notes": ["The remaining notes are on the crystal's structure and ground state.", "Its volume ends 6% smaller than in the measured structure from which it began. The calculation leaves out thermal and zero-point expansion."]}, "run_times": {"this_property": ["Our DFT code, r²SCAN+rVV10 single point with density of states (78 atoms, 63 k-points, 280-point k-mesh for the density of states): 2.9 min on 16 vCPUs (AMD EPYC)."]}}